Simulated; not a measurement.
{"formula": "V3Se4S2", "space_group": "P-6m2", "property": "magnetic moments under pressure", "method": {"name": "r²SCAN+rVV10, from cells of slightly less and more volume with the shape and atoms relaxed, at 0 K", "program": "dft", "known_error": "In our tests of r²SCAN on three strongly magnetic metals, the net moment's fall with pressure was within 12% of the measured one in two of them, but three times too small in YFe₂, and in 29 crystals whose d ln m/d ln V was 1 or more, another meta-GGA found no magnetic order in half, and typically differed by a factor of two in the rest."}, "notes": ["Its molecules, chains or layers are only weakly bound to one another, so the modulus, and any slope per GPa, is rough.", "The remaining notes are on the crystal's structure and ground state.", "r²SCAN+rVV10 can give a metal moments that are too large, or that the real one lacks, and can choose the wrong order."], "caution": "Some of these results are doubtful; see the notes after them.", "structure": {"cell": {"a": 3.28, "c": 19.421}, "sites": [["V", "1a", 0, 0, 0], ["V", "2h", "1/3", "2/3", 0.3202], ["Se", "2g", 0, 0, 0.2381], ["Se", "2g", 0, 0, 0.4024], ["S", "2h", "1/3", "2/3", 0.075]], "relaxed_in": "r²SCAN+rVV10", "starting_structure": "a calculated one from the Alexandria database"}, "values": {"log_moment_slope_with_log_volume": 0.39, "hydrostatic_bulk_modulus_GPa": 32.2}, "ground_state": {"method": "r²SCAN+rVV10", "program": "dft", "energy_above_hull_meV_per_atom": 47, "magnetic_order": "antiferromagnetic", "kind_of_order_is_decided_in_this_method": false}, "notes_on_the_results": {"notes": ["With 2% less and more volume (steps of 0.02 in ln V), and the shape and atoms relaxed, in the same magnetic order, the pressure changes by +0.73 and −0.56 GPa, which is a bulk modulus of 32.2 GPa. Each 1% of volume changes a by 0.12% and c by 0.76%.", "The integral of the spin density's size, which is 0.49 μB per atom, changes by −0.81% when squeezed and by +0.75% when stretched, so d ln m/d ln V is 0.39.", "Its elastic constants didn't settle whether the structure is mechanically stable, and these results are for it with its symmetry kept.", "The remaining notes are on the crystal's structure and ground state.", "The magnetic order is undecided, since the lowest states are too close to rank with confidence.", "The V ions lie on a symmetry axis and, by a rough count from the net moment, may have their d level partly filled, and no run started from a Jahn–Teller distortion that alternates from ion to ion. So r²SCAN+rVV10 could have missed a gap that needs such a distortion, or an order of the orbitals or charges.", "The ground state's bands, in r²SCAN+rVV10, touch or overlap only slightly, and that functional can close a real gap."]}, "run_times": {"this_property": ["r²SCAN+rVV10 relaxation in a fixed cell, 5 runs (18 atoms, 450 k-points, spin-polarised): from 39 s (2 steps) to 93 s (5 steps) on 16 vCPUs (AMD EPYC), summing to 5.0 min."]}}